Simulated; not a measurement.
{"formula": "CrPaS4", "space_group": "C2/c", "property": "electric field gradients and quadrupole couplings", "method": {"name": "r²SCAN", "program": "dft", "known_error": "In our tests on 74 crystals, none a known magnet or with a U, 83 quadrupole couplings lay typically 10% from the measured ones, but small ones can be far off, and in four salts with nearly degenerate d orbitals Fe's Mössbauer splittings were mostly 1.6 to 3 times too large."}, "notes": ["The gradients are for atoms at rest. Vzz is the tensor's principal value of largest size. A coupling is the size of eQVzz/h, for the isotope's tabulated quadrupole moment Q (Stone, IAEA, INDC(NDS)-0833, 2021). A site's number counts its element's sites in the structure's order.", "Spin–orbit coupling is left out, which can move the gradients at and beside Pa. In our tests it moved some heavy elements' by next to nothing, and Bi's in Bi₂Se₃ by over half.", "The gradients are those of the magnetic state, whose order, uneven filling of the orbitals or slight distortion can give a site a gradient or an asymmetry that the structure's symmetry forbids. Where it makes a site's atoms differ, the largest is given. An NQR line leaves out the hyperfine field of that order, which would split it.", "The remaining notes are on the crystal's structure and ground state.", "Few compounds of Pa have been made, so a missing competing phase is likelier than usual.", "r²SCAN can choose the wrong magnetic order, or give one to a crystal that really has none."], "caution": "Some of these results are doubtful; see the notes after them.", "values": {"sites": {"Cr": {"Vzz_1e21_V_per_m2": -1.59, "asymmetry": 0.26, "isotope": "53Cr", "quadrupole_coupling_size_MHz": 5.78, "highest_NQR_line_MHz": 2.92}, "Pa": {"Vzz_1e21_V_per_m2": null}, "S1": {"Vzz_1e21_V_per_m2": -4.72, "asymmetry": 0.67, "Vzz_axis": "at 90° to its shortest bond (to Cr)", "isotope": "33S", "quadrupole_coupling_size_MHz": 7.92, "highest_NQR_line_MHz": 4.25}, "S2": {"Vzz_1e21_V_per_m2": 4.18, "asymmetry": 0.17, "Vzz_axis": "towards a neighbouring Cr", "isotope": "33S", "quadrupole_coupling_size_MHz": 7.01, "highest_NQR_line_MHz": 3.52}}}, "structure": {"cell": {"a": 7.357, "b": 14.195, "c": 6.295, "beta": 122.31}, "sites": [["Cr", "4e", 0, 0.0651, 0.25], ["Pa", "4e", 0, 0.3316, 0.25], ["S", "8f", 0.2093, 0.0542, 0.7034], ["S", "8f", 0.236, 0.1854, 0.255]], "relaxed_in": "r²SCAN", "starting_structure": "a calculated one from the Alexandria database"}, "ground_state": {"method": "r²SCAN", "program": "dft", "energy_above_hull_meV_per_atom": 48, "magnetic_order": "ferromagnetic"}, "notes_on_the_results": {"notes": ["In 10²¹ V/m², Vzz comes out as −20.9 (asymmetry 0.94) at Pa. That isn't given as a value, since the f shell may be partly filled, and this calculation can't be relied on for which of its orbitals are filled.", "By Löwdin's projections, S1's p orbital along the axis of Vzz holds 1.60 electrons, and the two across it 1.47 each on average; S2's p orbital along the axis of Vzz holds 1.45 electrons, and the two across it 1.50 each on average. These counts move charge from anions to cations, so they compare only between sites with like neighbours, and to about 0.03 electron. In our tests an imbalance of under 0.2 electron followed the gradient poorly.", "Where the asymmetry is near 1, Vzz's sign and axis say little.", "The remaining notes are on the crystal's structure and ground state.", "Without a U, the gap in r²SCAN of a compound with moments on an open d shell can be several times too narrow."]}, "run_times": {"this_property": ["r²SCAN single point with electric field gradients (12 atoms, 192 k-points, spin-polarised): 51 s on 16 vCPUs (Intel Xeon).", "r²SCAN single point (12 atoms, 192 k-points, spin-polarised): 64 s on 16 vCPUs (Intel Xeon).", "Together these used 31 vCPU-minutes."]}}